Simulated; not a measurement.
{"formula": "V5Mn6Ge", "space_group": "Cmmm", "property": "plasma frequency and Fermi velocity", "method": {"name": "r²SCAN", "program": "The DFT code and BoltzTraP2 26.3.1", "known_error": "In our tests on 28 metals, its plasma frequencies missed the measured ones by 13% in the median and were mostly too high, most of all in the magnets Fe and FeSn, at 1.7 and 2.6 times the measured."}, "notes": ["BoltzTraP2 interpolated the bands from 220 irreducible k-points. The sums over the Fermi surface are at 300 K, without spin–orbit coupling. The plasma frequency is Drude's, unscreened. All electrons are taken to have one mean free path λ, which isn't calculated. Correlations that make electrons heavier are left out.", "These are the figures of the magnetic order that is given, and can change much with that order.", "The remaining notes are on the crystal's structure and ground state.", "r²SCAN can give a metal moments that are too large, or that the real one lacks, and can choose the wrong order.", "r²SCAN's large moments on V made several metals' volumes over 5% too large in our tests."], "caution": "The crystal's structure or ground state is in some doubt; see the notes after the results.", "structure": {"cell": {"a": 4.237, "b": 12.721, "c": 6.004}, "sites": [["V", "2a", 0, 0, 0], ["V", "4i", 0, 0.3334, 0], ["V", "4j", 0, 0.3367, 0.5], ["Mn", "4l", 0, 0.5, 0.2429], ["Mn", "8n", 0, 0.1682, 0.248], ["Ge", "2d", 0, 0, 0.5]], "relaxed_in": "r²SCAN", "starting_structure": "a calculated one from the Alexandria database"}, "values": {"plasma_frequency_eV": 3.09, "rms_fermi_velocity_1e5_m_per_s": 3.57, "resistivity_times_mean_free_path_1e-16_ohm_m2": 20.4, "lowest_plasma_frequency_eV": 3.0, "highest_plasma_frequency_eV": 3.25, "resistivity_times_mean_free_path_along_best_axis_1e-16_ohm_m2": 18.2, "resistivity_times_mean_free_path_along_worst_axis_1e-16_ohm_m2": 21.9, "spin_polarisation_of_current_percent": 94}, "ground_state": {"method": "r²SCAN", "program": "dft", "energy_above_hull_meV_per_atom": 0, "magnetic_order": "ferrimagnetic"}, "notes_on_the_results": {"notes": ["The plasma frequency is 3.25 eV along c, 3.02 along b and 3.00 along a, with a root mean square of 3.09.", "The resistivity times λ is 18.2 × 10⁻¹⁶ Ω m² along c, 21.6 along a and 21.9 along b, with a harmonic mean of 20.4.", "The mean plasma frequency is 3.04 eV for the majority spin and 0.55 eV for the minority spin, which add in squares. In these sums the two spins have 0.31 and 0.08 states per eV and atom, with root-mean-square velocities of 3.92 and 1.44 × 10⁵ m/s. With one relaxation time, the current's spin polarisation is 94%, in favour of the majority spin.", "The remaining notes are on the crystal's structure and ground state.", "A non-collinear magnetic order, of which none was calculated, is likely to be lower."]}, "run_times": {"this_property": ["r²SCAN single point with band energies, 3 runs (12 atoms, 540 k-points, spin-polarised): from 24 s (bands at 88 k-points) to 34 s (bands at 320 k-points) on 16 vCPUs (AMD EPYC), summing to 91 s.", "BoltzTraP2, band interpolation and Boltzmann transport, 2 runs (12 atoms, 12 bands): 4 s (88 irreducible k-points) and 5 s (220 irreducible k-points) on 4 vCPUs (AMD EPYC).", "Together these used 25 vCPU-minutes."]}}